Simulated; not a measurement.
{"material": "amorphous Ti₀.₉Er₀.₁O₁.₉₅ on Si", "family": "amorphous insulators on silicon, germanium and other cubic channels", "design": {"channel": "Si", "host": "Ti", "guest": "Er", "share": 0.1, "nitrogen": 0}, "what": "one periodic stack of amorphous Ti₀.₉Er₀.₁O₁.₉₅ and Si(001), with two interfaces", "formula": "Er4Ti35O92Si88", "method": "A stack is periodic, with two abrupt interfaces on Si(001), and has no native oxide, interlayer, hydrogen or fixed charge. The insulator has just enough extra anions to take the electrons of the faces' cut bonds. The insulator was melted and quenched between the faces by the learned potential PET-MAD, with every mass set to 25 u, under restraints that keep the channel whole, its back bonds free of anions, the anions apart and the film unpolarised. Then r²SCAN relaxed it for up to about eight steps at one k-point, with the channel's inner planes held, and lined up the two sides by the potentials at their atoms. The insulator's edges are medians over 6 cells of the glass alone, which PET-MAD quenched and r²SCAN relaxed. They are from PBE0 with 1/ε∞ of exact exchange, in one snapshot of PET-MAD's zero-point and 300 K vibrations. The channel's edges are HSE06's at r²SCAN's lattice, with the valence edge raised as spin–orbit coupling raises r²SCAN's. The code is our DFT code, but for the channel's lattice and spin–orbit shift and the glass's ε∞, which are VASP's.", "check_against_measurements": {"summary": "This method failed its check, against internal photoemission from one group on 12 channels and photoemission from seven groups on silicon. Between channels, a change in the insulator's conduction edge over the channel's valence edge was 0.68 eV off (root mean square), where 0.5 was allowed and predicting no change gives 0.70. A change of insulator was 0.69 eV off for electrons, against 0.64, and 0.87 for holes, against 0.92. Without silica, both were about twice as far off as predicting no change. Against internal photoemission, the conduction edges of insulators other than silica lay 0.5 eV too low on silicon, on average, and 0.5 eV too high on germanium. Barriers for holes were 0.7 eV too high on average, and Al₂O₃'s and HfO₂'s on silicon 0.9 to 2.3 eV too high. Nine of the alloy channels weren't compared, SiGe among them. The channel's gap, which the barrier for electrons subtracts, is unchecked, as are the density, the permittivity and the bonds.", "properties": {}}, "known_limit": "Where our DFT code holds a lanthanide's 4f shell in the core, it uses pslibrary's PAW files with an added f projector. That projector was set by agreement with VASP, so a repeat in VASP isn't wholly independent.", "caveats": ["The potential feels no long-range field, and it sets where the ions near the interface end up, and so the interface's dipole. Melting eight pairs again in r²SCAN moved their mean barriers by up to 0.7 eV, and the standard errors leave that out.", "A stack has a gap if r²SCAN gives it over 0.3 eV at its one k-point. The others are averaged in, and the mean is unsound if they are the majority.", "The learned potential treated Er as Y. DFT has Er with its 4f shell in the core, so the edges leave out any 4f levels.", "By our own rule, a cell is partly crystallised if its cations' strongest Bragg peak is over half a perfect crystal's. Glassy ones have 0.15 to 0.4 of it, and some lie between.", "The hybrid's gaps of these glasses can miss those of real films by about 2 eV either way. Silica's is 9.9 eV against a measured 8.9 (Afanas'ev and Stesmans, 2000)."], "against_photoemission": "This very pair wasn't compared. In the check's TiO₂ on Si, the barrier for holes is 1.13 eV above one group's measured value. This design may miss by another amount.", "this_stack": {"electron_barrier_ev": 0.254, "hole_barrier_ev": 3.5, "r2scan_gap_at_one_k_point_ev": 0.329}, "mean_of_all_stacks": {"electron_barrier_ev": 0.252, "hole_barrier_ev": 3.5, "percent_with_a_gap": 50.0}, "partly_crystallised": false, "strongest_bragg_peak_of_the_cations": 0.22, "mean_atom_of_the_channel_faces": {"bonds_to_insulator_anions": 2.0, "bonds_to_insulator_cations": 0.0, "bonds_along_the_face": 0.0, "share_with_under_four_bonds": 0.0}, "largest_force_left_ev_angstrom": 0.1, "quench_ps": 13.8, "structure_from_learned_potential": {"lattice_angstrom": [[10.88, 0.0, 0.0], [0.0, 10.88, 0.0], [0.0, 0.0, 30.728]], "sites_fractional": [["Si", 0.988, 0.9837, 0.4474], ["Si", 0.2672, 0.278, 0.4388], ["Si", 0.0181, 0.5213, 0.4387], ["Si", 0.221, 0.7298, 0.4471], ["Si", 0.5176, 0.0198, 0.4409], ["Si", 0.7218, 0.2274, 0.4388], ["Si", 0.4854, 0.4697, 0.4425], ["Si", 0.7807, 0.7756, 0.4421], ["Si", 0.1275, 0.3825, 0.3951], ["Si", 0.3721, 0.1255, 0.3983], ["Si", 0.125, 0.8759, 0.4006], ["Si", 0.3773, 0.6276, 0.4043], ["Si", 0.6219, 0.3719, 0.3949], ["Si", 0.88, 0.1247, 0.4011], ["Si", 0.6287, 0.8756, 0.3995], ["Si", 0.8765, 0.6301, 0.3966], ["Si", 0.0002, 0.2504, 0.3549], ["Si", 0.2488, 0.9988, 0.3551], ["Si", 0.0028, 0.7535, 0.3535], ["Si", 0.2563, 0.508, 0.3541], ["Si", 0.4967, 0.247, 0.3524], ["Si", 0.7533, 0.0015, 0.3549], ["Si", 0.5001, 0.7497, 0.3566], ["Si", 0.7504, 0.5013, 0.3541], ["Si", 0.125, 0.125, 0.3098], ["Si", 0.375, 0.375, 0.3098], ["Si", 0.125, 0.625, 0.3098], ["Si", 0.375, 0.875, 0.3098], ["Si", 0.625, 0.125, 0.3098], ["Si", 0.875, 0.375, 0.3098], ["Si", 0.625, 0.625, 0.3098], ["Si", 0.875, 0.875, 0.3098], ["Si", 0.0, 0.0, 0.2655], ["Si", 0.25, 0.25, 0.2655], ["Si", 0.0, 0.5, 0.2655], ["Si", 0.25, 0.75, 0.2655], ["Si", 0.5, 0.0, 0.2655], ["Si", 0.75, 0.25, 0.2655], ["Si", 0.5, 0.5, 0.2655], ["Si", 0.75, 0.75, 0.2655], ["Si", 0.125, 0.375, 0.2213], ["Si", 0.375, 0.125, 0.2213], ["Si", 0.125, 0.875, 0.2213], ["Si", 0.375, 0.625, 0.2213], ["Si", 0.625, 0.375, 0.2213], ["Si", 0.875, 0.125, 0.2213], ["Si", 0.625, 0.875, 0.2213], ["Si", 0.875, 0.625, 0.2213], ["Si", 0.0, 0.25, 0.177], ["Si", 0.25, 0.0, 0.177], ["Si", 0.0, 0.75, 0.177], ["Si", 0.25, 0.5, 0.177], ["Si", 0.5, 0.25, 0.177], ["Si", 0.75, 0.0, 0.177], ["Si", 0.5, 0.75, 0.177], ["Si", 0.75, 0.5, 0.177], ["Si", 0.125, 0.125, 0.1328], ["Si", 0.375, 0.375, 0.1328], ["Si", 0.125, 0.625, 0.1328], ["Si", 0.375, 0.875, 0.1328], ["Si", 0.625, 0.125, 0.1328], ["Si", 0.875, 0.375, 0.1328], ["Si", 0.625, 0.625, 0.1328], ["Si", 0.875, 0.875, 0.1328], ["Si", 0.9974, 0.9978, 0.086], ["Si", 0.2474, 0.2545, 0.0865], ["Si", 0.9988, 0.4979, 0.0886], ["Si", 0.2477, 0.7549, 0.0861], ["Si", 0.4923, 0.0032, 0.0877], ["Si", 0.7502, 0.2506, 0.0873], ["Si", 0.4978, 0.4978, 0.0878], ["Si", 0.7472, 0.7551, 0.0885], ["Si", 0.1169, 0.3754, 0.0407], ["Si", 0.3693, 0.1284, 0.0411], ["Si", 0.1222, 0.878, 0.0379], ["Si", 0.3707, 0.6217, 0.0436], ["Si", 0.6257, 0.376, 0.0426], ["Si", 0.8644, 0.1178, 0.0413], ["Si", 0.6132, 0.8737, 0.0444], ["Si", 0.8711, 0.6237, 0.0468], ["Si", 0.003, 0.2295, 0.9978], ["Si", 0.2226, 0.0334, 0.9928], ["Si", 0.0068, 0.7233, 0.9995], ["Si", 0.2207, 0.5274, 0.9979], ["Si", 0.5179, 0.2347, 0.9983], ["Si", 0.7086, 0.0154, 0.9973], ["Si", 0.5145, 0.7249, 0.9996], ["Si", 0.7308, 0.5252, 0.9995], ["O", 0.7331, 0.1116, 0.6486], ["Ti", 0.2541, 0.6887, 0.6455], ["Ti", 0.8584, 0.3757, 0.5192], ["O", 0.1173, 0.6236, 0.4566], ["Ti", 0.9722, 0.8457, 0.6362], ["Ti", 0.664, 0.2924, 0.8451], ["O", 0.9132, 0.1884, 0.7182], ["O", 0.8526, 0.6608, 0.7198], ["O", 0.3255, 0.6107, 0.701], ["Er", 0.0755, 0.1145, 0.7802], ["Ti", 0.0645, 0.8854, 0.864], ["O", 0.6353, 0.6291, 0.6652], ["O", 0.8988, 0.0461, 0.8094], ["O", 0.729, 0.0234, 0.7381], ["O", 0.9871, 0.3028, 0.7889], ["O", 0.0393, 0.4599, 0.7213], ["O", 0.3666, 0.0489, 0.8667], ["O", 0.7363, 0.7107, 0.4866], ["O", 0.4508, 0.7787, 0.9572], ["Ti", 0.1469, 0.0033, 0.6848], ["Ti", 0.8334, 0.0575, 0.6877], ["O", 0.3628, 0.8418, 0.7551], ["Ti", 0.1887, 0.562, 0.7307], ["Ti", 0.6166, 0.3679, 0.7553], ["O", 0.5995, 0.8511, 0.6597], ["O", 0.2659, 0.6219, 0.785], ["O", 0.7107, 0.2993, 0.5916], ["O", 0.8204, 0.2315, 0.8753], ["O", 0.5633, 0.4179, 0.815], ["O", 0.5624, 0.3997, 0.6447], ["Ti", 0.1973, 0.822, 0.7834], ["O", 0.2517, 0.4105, 0.7631], ["O", 0.4766, 0.0307, 0.7049], ["O", 0.3207, 0.4534, 0.8486], ["Ti", 0.7493, 0.96, 0.7945], ["O", 0.2753, 0.9514, 0.5573], ["Ti", 0.8701, 0.3805, 0.9127], ["O", 0.9786, 0.268, 0.5397], ["O", 0.0928, 0.703, 0.7415], ["O", 0.808, 0.8112, 0.7903], ["Ti", 0.3304, 0.0855, 0.5958], ["O", 0.6174, 0.2465, 0.708], ["O", 0.0475, 0.0276, 0.4939], ["O", 0.465, 0.3086, 0.9565], ["Er", 0.1088, 0.4219, 0.8296], ["O", 0.7349, 0.441, 0.8706], ["O", 0.8699, 0.4497, 0.6598], ["Ti", 0.5223, 0.7418, 0.621], ["O", 0.3193, 0.8005, 0.8324], ["O", 0.564, 0.4974, 0.486], ["O", 0.9602, 0.5525, 0.8003], ["O", 0.2696, 0.0493, 0.6473], ["O", 0.9995, 0.4392, 0.8878], ["O", 0.3745, 0.813, 0.659], ["O", 0.7059, 0.6942, 0.892], ["Ti", 0.4681, 0.8666, 0.7054], ["Ti", 0.104, 0.1703, 0.5255], ["O", 0.1108, 0.1315, 0.9856], ["Ti", 0.8754, 0.0735, 0.868], ["O", 0.1838, 0.2202, 0.8282], ["O", 0.2125, 0.7178, 0.5854], ["O", 0.1904, 0.2341, 0.4811], ["O", 0.48, 0.1571, 0.6033], ["Er", 0.7219, 0.4981, 0.6144], ["Ti", 0.9181, 0.3469, 0.7391], ["O", 0.4933, 0.7173, 0.5057], ["O", 0.7675, 0.4234, 0.7481], ["O", 0.7117, 0.0165, 0.854], ["Ti", 0.6179, 0.5667, 0.867], ["O", 0.2735, 0.0081, 0.9447], ["O", 0.5513, 0.9847, 0.7936], ["O", 0.115, 0.6277, 0.9843], ["O", 0.1661, 0.9663, 0.8212], ["Ti", 0.3901, 0.5098, 0.8008], ["O", 0.5044, 0.5104, 0.9015], ["Ti", 0.7996, 0.8072, 0.9217], ["O", 0.376, 0.3717, 0.4545], ["Ti", 0.5322, 0.0376, 0.8517], ["Ti", 0.4144, 0.8475, 0.5239], ["O", 0.0456, 0.0686, 0.8826], ["Ti", 0.5675, 0.1203, 0.7427], ["Ti", 0.6155, 0.2323, 0.6298], ["O", 0.8945, 0.8898, 0.8821], ["O", 0.63, 0.6327, 0.9864], ["Ti", 0.1553, 0.8355, 0.5523], ["O", 0.1296, 0.588, 0.664], ["O", 0.7706, 0.5034, 0.5422], ["O", 0.4832, 0.8535, 0.5779], ["O", 0.9981, 0.0283, 0.6599], ["O", 0.2147, 0.1819, 0.5699], ["O", 0.918, 0.7518, 0.9575], ["O", 0.6206, 0.1237, 0.4521], ["Ti", 0.2197, 0.1362, 0.8769], ["O", 0.0111, 0.8792, 0.5779], ["O", 0.9523, 0.4563, 0.4797], ["Ti", 0.9427, 0.6916, 0.7763], ["O", 0.1516, 0.8127, 0.9017], ["O", 0.1304, 0.9399, 0.7405], ["O", 0.2448, 0.7906, 0.496], ["O", 0.7629, 0.2859, 0.4848], ["O", 0.4338, 0.2215, 0.7609], ["O", 0.8337, 0.8786, 0.6761], ["Ti", 0.7103, 0.7519, 0.6967], ["Ti", 0.9555, 0.5735, 0.6782], ["O", 0.9182, 0.6873, 0.6333], ["O", 0.3395, 0.3612, 0.6789], ["O", 0.2815, 0.4878, 0.9515], ["O", 0.5098, 0.6423, 0.8191], ["O", 0.1298, 0.8356, 0.6589], ["O", 0.739, 0.9402, 0.9521], ["O", 0.938, 0.273, 0.9534], ["O", 0.5214, 0.8703, 0.8638], ["O", 0.6674, 0.2187, 0.7908], ["O", 0.615, 0.1268, 0.9821], ["O", 0.1861, 0.1646, 0.72], ["O", 0.5932, 0.7843, 0.7385], ["Er", 0.3478, 0.8573, 0.906], ["O", 0.4052, 0.6029, 0.6265], ["Ti", 0.448, 0.4891, 0.6756], ["Ti", 0.4653, 0.8064, 0.8075], ["Ti", 0.3754, 0.3957, 0.9167], ["O", 0.2629, 0.2692, 0.9062], ["O", 0.8832, 0.8783, 0.4568], ["O", 0.4957, 0.4768, 0.7361], ["O", 0.5548, 0.204, 0.8727], ["Ti", 0.6343, 0.6184, 0.5197], ["O", 0.7963, 0.4779, 0.9556], ["Ti", 0.3049, 0.2788, 0.7292], ["O", 0.4611, 0.9682, 0.4862], ["O", 0.6173, 0.6518, 0.579], ["O", 0.052, 0.7726, 0.8172]]}, "structure_after_r2scan": {"lattice_angstrom": [[10.88, 0.0, 0.0], [0.0, 10.88, 0.0], [0.0, 0.0, 30.728]], "sites_fractional": [["Si", 0.9876, 0.9828, 0.4471], ["Si", 0.2711, 0.2796, 0.4397], ["Si", 0.0234, 0.5238, 0.4385], ["Si", 0.2254, 0.729, 0.4469], ["Si", 0.5211, 0.0205, 0.4421], ["Si", 0.7236, 0.2247, 0.4387], ["Si", 0.4882, 0.4682, 0.4425], ["Si", 0.7853, 0.7739, 0.4429], ["Si", 0.1297, 0.3816, 0.3958], ["Si", 0.3741, 0.1253, 0.3997], ["Si", 0.1276, 0.8762, 0.4015], ["Si", 0.3807, 0.6272, 0.4047], ["Si", 0.6241, 0.3705, 0.3953], ["Si", 0.8803, 0.1232, 0.4009], ["Si", 0.6304, 0.8744, 0.4011], ["Si", 0.8789, 0.6297, 0.3969], ["Si", 0.0009, 0.2506, 0.3549], ["Si", 0.2502, 0.9998, 0.3553], ["Si", 0.0043, 0.7541, 0.3536], ["Si", 0.2571, 0.5078, 0.3543], ["Si", 0.4971, 0.247, 0.3527], ["Si", 0.7529, 0.0002, 0.3549], ["Si", 0.5017, 0.7505, 0.3566], ["Si", 0.7512, 0.5014, 0.3541], ["Si", 0.125, 0.125, 0.3098], ["Si", 0.375, 0.375, 0.3098], ["Si", 0.125, 0.625, 0.3098], ["Si", 0.375, 0.875, 0.3098], ["Si", 0.625, 0.125, 0.3098], ["Si", 0.875, 0.375, 0.3098], ["Si", 0.625, 0.625, 0.3098], ["Si", 0.875, 0.875, 0.3098], ["Si", 0.0, 0.0, 0.2655], ["Si", 0.25, 0.25, 0.2655], ["Si", 0.0, 0.5, 0.2655], ["Si", 0.25, 0.75, 0.2655], ["Si", 0.5, 0.0, 0.2655], ["Si", 0.75, 0.25, 0.2655], ["Si", 0.5, 0.5, 0.2655], ["Si", 0.75, 0.75, 0.2655], ["Si", 0.125, 0.375, 0.2213], ["Si", 0.375, 0.125, 0.2213], ["Si", 0.125, 0.875, 0.2213], ["Si", 0.375, 0.625, 0.2213], ["Si", 0.625, 0.375, 0.2213], ["Si", 0.875, 0.125, 0.2213], ["Si", 0.625, 0.875, 0.2213], ["Si", 0.875, 0.625, 0.2213], ["Si", 0.0, 0.25, 0.177], ["Si", 0.25, 0.0, 0.177], ["Si", 0.0, 0.75, 0.177], ["Si", 0.25, 0.5, 0.177], ["Si", 0.5, 0.25, 0.177], ["Si", 0.75, 0.0, 0.177], ["Si", 0.5, 0.75, 0.177], ["Si", 0.75, 0.5, 0.177], ["Si", 0.125, 0.125, 0.1328], ["Si", 0.375, 0.375, 0.1328], ["Si", 0.125, 0.625, 0.1328], ["Si", 0.375, 0.875, 0.1328], ["Si", 0.625, 0.125, 0.1328], ["Si", 0.875, 0.375, 0.1328], ["Si", 0.625, 0.625, 0.1328], ["Si", 0.875, 0.875, 0.1328], ["Si", 0.9994, 0.9966, 0.0868], ["Si", 0.2486, 0.2529, 0.0871], ["Si", 0.0002, 0.497, 0.0893], ["Si", 0.2491, 0.7537, 0.0867], ["Si", 0.4936, 0.0024, 0.0882], ["Si", 0.7506, 0.2502, 0.0879], ["Si", 0.4994, 0.4969, 0.0883], ["Si", 0.7483, 0.7541, 0.0894], ["Si", 0.1184, 0.3739, 0.0418], ["Si", 0.3707, 0.1269, 0.0415], ["Si", 0.1252, 0.8776, 0.0385], ["Si", 0.3736, 0.6215, 0.0445], ["Si", 0.628, 0.3766, 0.0429], ["Si", 0.8662, 0.1165, 0.0431], ["Si", 0.6155, 0.8726, 0.0455], ["Si", 0.8725, 0.6231, 0.0483], ["Si", 0.0052, 0.2267, 0.0007], ["Si", 0.2247, 0.0324, 0.9939], ["Si", 0.0107, 0.7214, 0.0025], ["Si", 0.2232, 0.5254, 0.0007], ["Si", 0.5207, 0.2327, 0.0004], ["Si", 0.712, 0.0147, 0.9999], ["Si", 0.518, 0.7251, 0.0011], ["Si", 0.7347, 0.526, 0.0007], ["O", 0.7363, 0.1049, 0.653], ["Ti", 0.2625, 0.6778, 0.6478], ["Ti", 0.8686, 0.3747, 0.518], ["O", 0.1208, 0.6253, 0.4584], ["Ti", 0.9806, 0.8401, 0.6385], ["Ti", 0.6719, 0.2849, 0.8484], ["O", 0.9211, 0.1776, 0.7222], ["O", 0.8655, 0.6474, 0.7219], ["O", 0.3324, 0.5987, 0.7037], ["Er", 0.0875, 0.1009, 0.7845], ["Ti", 0.0709, 0.8755, 0.8666], ["O", 0.6453, 0.6103, 0.6675], ["O", 0.9095, 0.0346, 0.8115], ["O", 0.7381, 0.0146, 0.7415], ["O", 0.0006, 0.2884, 0.7937], ["O", 0.0444, 0.4466, 0.7223], ["O", 0.3767, 0.0452, 0.8694], ["O", 0.7474, 0.7018, 0.4875], ["O", 0.4542, 0.7822, 0.9588], ["Ti", 0.1543, 0.9937, 0.6876], ["Ti", 0.8399, 0.0484, 0.6908], ["O", 0.3758, 0.8317, 0.7586], ["Ti", 0.1946, 0.5503, 0.7334], ["Ti", 0.6282, 0.3583, 0.7584], ["O", 0.6085, 0.8341, 0.6602], ["O", 0.2803, 0.614, 0.7863], ["O", 0.7068, 0.2853, 0.5931], ["O", 0.8268, 0.224, 0.8776], ["O", 0.57, 0.4087, 0.8173], ["O", 0.5666, 0.3845, 0.6482], ["Ti", 0.2071, 0.8114, 0.786], ["O", 0.2565, 0.4012, 0.767], ["O", 0.4908, 0.0149, 0.7069], ["O", 0.3285, 0.4465, 0.8511], ["Ti", 0.7616, 0.9471, 0.797], ["O", 0.2809, 0.9356, 0.5612], ["Ti", 0.8761, 0.3761, 0.9155], ["O", 0.9832, 0.2676, 0.5415], ["O", 0.1045, 0.694, 0.7447], ["O", 0.8208, 0.7979, 0.7937], ["Ti", 0.3298, 0.0747, 0.5971], ["O", 0.6219, 0.2383, 0.7128], ["O", 0.0473, 0.0314, 0.4936], ["O", 0.4673, 0.3042, 0.9575], ["Er", 0.1232, 0.4027, 0.8347], ["O", 0.7397, 0.4338, 0.8735], ["O", 0.8739, 0.4432, 0.6567], ["Ti", 0.5284, 0.7299, 0.6203], ["O", 0.3259, 0.7898, 0.8365], ["O", 0.5696, 0.4945, 0.4862], ["O", 0.9832, 0.5374, 0.8022], ["O", 0.2754, 0.0411, 0.6504], ["O", 0.0082, 0.4272, 0.8899], ["O", 0.3802, 0.8009, 0.6623], ["O", 0.7121, 0.6901, 0.8938], ["Ti", 0.4801, 0.8514, 0.7073], ["Ti", 0.1059, 0.1686, 0.525], ["O", 0.1131, 0.1306, 0.9868], ["Ti", 0.8844, 0.0668, 0.8705], ["O", 0.1966, 0.2069, 0.8307], ["O", 0.2183, 0.7029, 0.5884], ["O", 0.1961, 0.2375, 0.4832], ["O", 0.4802, 0.1445, 0.6049], ["Er", 0.72, 0.4811, 0.6146], ["Ti", 0.9311, 0.3336, 0.7444], ["O", 0.508, 0.7163, 0.5062], ["O", 0.7807, 0.4116, 0.7529], ["O", 0.7211, 0.0064, 0.8554], ["Ti", 0.625, 0.562, 0.8701], ["O", 0.2729, 0.0103, 0.9444], ["O", 0.5603, 0.9738, 0.7961], ["O", 0.1174, 0.625, 0.9866], ["O", 0.1748, 0.954, 0.8242], ["Ti", 0.4, 0.5, 0.8028], ["O", 0.5105, 0.5089, 0.9048], ["Ti", 0.8033, 0.8047, 0.925], ["O", 0.3783, 0.3734, 0.4569], ["Ti", 0.5422, 0.0308, 0.8538], ["Ti", 0.4213, 0.8407, 0.523], ["O", 0.0533, 0.0631, 0.8838], ["Ti", 0.5719, 0.1091, 0.7459], ["Ti", 0.6153, 0.2189, 0.6316], ["O", 0.9027, 0.886, 0.8857], ["O", 0.6347, 0.6343, 0.9872], ["Ti", 0.1629, 0.8204, 0.5543], ["O", 0.1374, 0.5779, 0.6675], ["O", 0.7746, 0.4928, 0.5448], ["O", 0.4853, 0.8398, 0.5797], ["O", 0.0055, 0.0201, 0.6632], ["O", 0.2139, 0.1666, 0.5714], ["O", 0.9219, 0.7493, 0.9599], ["O", 0.6228, 0.124, 0.4556], ["Ti", 0.2294, 0.1295, 0.882], ["O", 0.0217, 0.8694, 0.5801], ["O", 0.9614, 0.4614, 0.4812], ["Ti", 0.9554, 0.6768, 0.7788], ["O", 0.1599, 0.8074, 0.9047], ["O", 0.142, 0.9305, 0.7441], ["O", 0.2553, 0.7843, 0.4973], ["O", 0.7732, 0.2859, 0.4836], ["O", 0.4337, 0.2016, 0.7638], ["O", 0.8419, 0.8707, 0.679], ["Ti", 0.7205, 0.736, 0.6967], ["Ti", 0.9612, 0.5609, 0.6781], ["O", 0.9252, 0.6829, 0.6363], ["O", 0.3439, 0.3505, 0.6824], ["O", 0.286, 0.4862, 0.9539], ["O", 0.5175, 0.6342, 0.8221], ["O", 0.1358, 0.8271, 0.6626], ["O", 0.7456, 0.9398, 0.9543], ["O", 0.9362, 0.2672, 0.9563], ["O", 0.5271, 0.8649, 0.8671], ["O", 0.6705, 0.2095, 0.7942], ["O", 0.618, 0.1251, 0.9842], ["O", 0.1892, 0.1564, 0.7243], ["O", 0.6083, 0.7701, 0.7392], ["Er", 0.3529, 0.8582, 0.9084], ["O", 0.4118, 0.5898, 0.6292], ["Ti", 0.4533, 0.4779, 0.6784], ["Ti", 0.4712, 0.7977, 0.8117], ["Ti", 0.3793, 0.3951, 0.9192], ["O", 0.2625, 0.2691, 0.9082], ["O", 0.8846, 0.8778, 0.4594], ["O", 0.5011, 0.4628, 0.7392], ["O", 0.5666, 0.1942, 0.8767], ["Ti", 0.6452, 0.6093, 0.5197], ["O", 0.8042, 0.4796, 0.957], ["Ti", 0.3088, 0.2686, 0.7327], ["O", 0.4637, 0.9675, 0.4878], ["O", 0.6225, 0.6382, 0.5808], ["O", 0.0618, 0.7616, 0.8198]]}, "definitions": "The barrier for holes is the channel's valence edge less the insulator's, and that for electrons is the insulator's conduction edge less the channel's. By our own rule, the glass's valence edge passes over one filled level for every 20 anions, which in oxides usually puts it 0.2 to 0.7 eV under the highest, and with nitrogen can put it further. Its conduction edge passes over up to as many empty levels that are spread over fewer than ten atoms.", "run_times": ["r²SCAN and HSE06 on the channel's crystal in our DFT code (8 atoms): 26 s on 16 vCPUs (Intel Xeon).", "melt, quench and vibrations of the glass with PET-MAD, 6 runs (106 atoms): 1,819 to 2,659 s each on 4 vCPUs (AMD EPYC).", "r²SCAN relaxation of the glass in our DFT code, 6 runs (106 atoms): 191 to 647 s each on 16 vCPUs (AMD EPYC, Intel Xeon).", "levels of the glass in our DFT code, once with HSE06 and twice with dielectric-dependent PBE0, 6 runs (106 atoms): 309 to 798 s each on 16 vCPUs (AMD EPYC, Intel Xeon).", "melt and quench of the insulator on the channel with PET-MAD, 10 runs (219 atoms): 946 to 1,199 s each on 16 vCPUs (AMD EPYC).", "r²SCAN relaxation of the stack in our DFT code, 10 runs (219 atoms): 177 to 319 s each on 16 vCPUs (AMD EPYC, Intel Xeon)."]}